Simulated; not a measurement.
{"material": "amorphous SiO₂/largely crystalline HfO₂ with an oxide layer of 75% Sc and 25% Gd", "family": "dipole layers between amorphous silica and largely crystalline hafnia", "design": {"dopant": "Sc", "codopant": "Gd", "share": 25}, "added_cations_1e14_per_cm2": {"Gd": 1.81, "Sc": 5.44}, "method": "Learned potentials made this structure. NEP89 quenched the two films, and PET-MAD relaxed them, and then, with every mass set to 25 u, melted the middle of the stack at 5000 K, held it at 3200 K for 4.5 ps, cooled it to 1400 K in 9 ps and then to 100 K, and relaxed it. r²SCAN in VASP at 420 eV (PAW, Γ point, dipole correction) then relaxed it for up to 12 steps, towards 0.12 eV/Å. Atoms tagged 0 stayed where the potentials put them, and those tagged 2 moved as one body. A threshold shift is the vacuum step of a blank, which is the same stack with a layer of HfO₂, less this stack's. The learned potential is poor for open 4f shells, so it melted Y in place of Gd, and only the DFT relaxation tells the two apart. There Gd is trivalent, with its 4f electrons held in the core, so their levels are left out of the gap. Our DFT code has no PAW file of Eu, Gd or Yb with 4f in the core, so VASP calculated these cells. The undoped ones are our DFT code's.", "check_against_measurements": "This method missed its check: for six elements, differences between mean shifts were 0.32 V off, where 0.25 was allowed and predicting no change gives 0.44. That supports a large change's direction, and not its size. The other quantities are unchecked. Measured with Gd alone, in other stacks: about −0.35 V from a cap of unknown dose, though +0.11 V without the gate's silicon overlayer (Caraveo-Frescas et al., Applied Physics Letters, 2012). Measured with Sc alone, in other stacks: −0.05 V for a whole film of its oxide, with fixed charge taken out (Adachi et al., ECS Transactions 11(4), 157, 2007).", "limits": "There is no silicon channel, gate metal or fixed charge, and the layer was put at the interface by hand. The potentials have no explicit long-range electrostatics. PET-MAD's energies favour large dipoles more than r²SCAN's do, so it probably exaggerates differences between layers. The slab's free faces can set its gap. The melt's height is fixed by an assumed volume for each oxide, which the added thickness mostly repeats.", "note": "This is one small glass. Its step scatters from glass to glass by 0.6 to 1.2 V, depending on the layer, so only the mean of many is a prediction. A state's shares are of its weight inside VASP's PAW spheres, and another division would give other shares.", "zero_of_the_shifts": "The blank only adds HfO₂ to HfO₂, which should shift nothing, yet its vacuum step lies 0.26 ± 0.05 V from that of the stack with no layer, for an unknown cause. So the zero of these shifts is unsure by about that much, and those from the blank were mostly more negative than the measured ones.", "threshold_shift_of_all_cells_V": {"mean": -0.302, "standard_error": 0.073, "cells": 128, "mean_from_the_stack_with_no_layer": -0.037}, "r2SCAN": {"vacuum_step_hafnia_less_silica_eV": -0.465, "slab_gap_eV": 4.339, "highest_filled_state_shares": {"Si": 0.0, "O": 0.92, "Hf": 0.07, "Sc": 0.01, "Gd": 0.0}, "lowest_empty_state_shares": {"Si": 0.04, "O": 0.2, "Hf": 0.61, "Sc": 0.13, "Gd": 0.02}, "threshold_shift_V": -1.368, "largest_force_left_eV_per_angstrom": 0.253, "dopants": {"Gd": {"effective_coordination_number": 4.93, "oxygen_bond_angstrom": 2.254, "share_of_its_oxygens_on_Si": 0.27, "share_of_its_oxygens_on_Hf": 0.64}, "Sc": {"effective_coordination_number": 5.16, "oxygen_bond_angstrom": 2.07, "share_of_its_oxygens_on_Si": 0.46, "share_of_its_oxygens_on_Hf": 0.64}}, "Si_O_Si_bridges": 42, "oxygens_on_one_Si": 12, "O_O_bonds": 0}, "structure_from_the_learned_potentials": {"cell_angstrom": [10.5, 10.5, 29.0], "elements": "Si O O O O Si O Si O O O O O O O O Si O O O O Si Si O Si Si Si Si O O O O O O O O O Si O O O Si Si O O O Si O Si Si Si Si O O Si O O O O O O O Si Si O O Si Si O Si O O Hf O O O Hf O O Hf O Hf Hf Hf O O O Hf Hf Hf O O O O O O O O O O O Hf O Hf Hf O O O Hf Hf O Hf O Hf O O O O O Hf Hf O O O O O Hf O O O O Hf Hf O Hf O O O O O O O Hf Hf O O Sc O Gd O O Gd Sc Sc O O O Sc O O Sc O Sc O", "tags": "11111001100110100000000001110111011111111100100110011011011010110000000121211111112121121212121212212222112111111121222221222111221221112222122211111111111111111111", "positions_angstrom": [[2.558, 9.658, 10.949], [5.699, 3.78, 10.974], [9.155, 9.37, 12.86], [2.612, 8.047, 10.916], [3.972, 10.31, 10.468], [8.188, 0.898, 6.86], [1.486, 5.811, 5.211], [1.634, 0.915, 13.082], [8.421, 6.045, 15.904], [5.612, 6.841, 7.207], [10.018, 4.666, 8.47], [8.139, 3.121, 9.986], [10.174, 3.992, 11.272], [2.063, 1.444, 7.831], [8.803, 8.948, 10.387], [3.98, 1.221, 5.882], [5.26, 0.381, 6.453], [0.76, 6.857, 7.526], [5.217, 0.581, 8.053], [10.128, 4.132, 5.964], [8.543, 2.496, 7.186], [6.962, 6.324, 8.006], [1.515, 7.2, 6.12], [6.756, 0.891, 6.048], [4.861, 9.972, 9.161], [2.482, 6.438, 11.032], [9.564, 2.526, 10.604], [9.218, 0.482, 13.065], [9.312, 0.175, 5.885], [0.888, 7.777, 18.022], [7.814, 4.926, 11.839], [4.095, 6.01, 11.139], [3.102, 7.544, 6.334], [1.816, 5.967, 12.428], [9.405, 2.595, 15.778], [2.245, 10.046, 12.479], [6.274, 9.458, 9.774], [2.748, 2.73, 15.212], [1.446, 10.263, 9.988], [10.42, 1.776, 9.408], [6.771, 5.468, 9.388], [7.922, 2.031, 15.359], [1.259, 4.335, 5.924], [4.125, 8.691, 8.468], [1.674, 5.78, 9.775], [7.865, 5.227, 7.14], [2.407, 1.551, 6.2], [7.102, 7.855, 12.159], [9.36, 5.182, 12.255], [0.943, 5.465, 8.347], [9.067, 4.085, 7.219], [7.753, 9.153, 9.174], [8.084, 1.03, 14.082], [0.387, 9.993, 7.75], [8.618, 8.185, 11.832], [9.849, 4.681, 13.698], [1.448, 0.438, 5.504], [9.146, 1.406, 11.73], [8.819, 4.589, 17.92], [7.754, 7.709, 8.438], [1.646, 2.35, 16.333], [8.077, 10.421, 8.205], [7.134, 4.315, 10.487], [4.613, 4.557, 11.897], [0.643, 8.482, 5.567], [5.111, 9.277, 6.128], [0.287, 9.986, 6.126], [4.492, 8.036, 7.012], [2.027, 2.975, 5.467], [0.948, 0.635, 8.751], [1.867, 4.512, 7.427], [2.14, 4.078, 14.49], [8.48, 9.691, 22.251], [5.982, 10.09, 18.988], [4.6, 9.684, 23.737], [5.648, 2.735, 18.906], [9.865, 0.916, 19.765], [1.191, 9.674, 16.304], [8.734, 7.843, 18.054], [4.526, 7.88, 16.098], [0.42, 1.092, 18.077], [4.864, 7.996, 19.521], [0.646, 0.93, 23.348], [2.2, 6.17, 18.29], [7.365, 0.942, 21.968], [8.642, 6.157, 20.061], [3.658, 9.638, 20.163], [5.897, 0.937, 23.361], [7.502, 6.175, 18.183], [3.237, 6.175, 22.257], [3.515, 8.159, 18.04], [1.791, 9.677, 23.775], [0.175, 0.634, 13.873], [4.6, 6.179, 23.739], [3.489, 6.328, 19.979], [1.792, 6.174, 23.776], [1.24, 1.985, 11.983], [7.045, 6.191, 23.789], [1.795, 2.676, 23.775], [3.175, 0.954, 18.261], [4.65, 4.435, 21.774], [0.648, 7.928, 23.352], [4.646, 0.932, 21.776], [0.647, 4.427, 23.351], [2.026, 2.681, 18.381], [2.675, 1.481, 14.163], [4.603, 2.687, 23.73], [6.12, 7.803, 17.732], [9.907, 4.677, 16.069], [10.063, 7.935, 19.657], [5.267, 5.212, 13.248], [4.615, 0.946, 19.644], [7.006, 3.328, 15.061], [9.994, 4.425, 19.607], [9.893, 0.942, 21.764], [3.466, 2.68, 20.198], [9.897, 7.936, 21.768], [4.65, 7.927, 21.779], [9.85, 9.691, 23.722], [5.896, 4.437, 23.363], [8.483, 6.191, 22.257], [3.297, 4.34, 18.308], [7.368, 7.939, 21.971], [7.046, 2.688, 23.783], [7.042, 9.688, 23.78], [8.713, 9.76, 20.101], [4.741, 4.407, 19.672], [4.188, 2.9, 15.835], [2.119, 0.927, 21.96], [9.851, 6.185, 23.73], [8.739, 2.627, 20.121], [8.481, 2.692, 22.252], [3.236, 9.678, 22.258], [0.716, 9.664, 19.784], [6.968, 9.77, 17.227], [0.707, 6.096, 19.822], [9.894, 4.439, 21.768], [2.123, 7.926, 21.967], [7.367, 4.444, 21.973], [2.119, 4.427, 21.962], [0.757, 2.811, 19.874], [9.853, 2.687, 23.724], [5.898, 7.934, 23.366], [3.235, 2.679, 22.253], [5.99, 7.177, 14.927], [5.978, 6.052, 19.581], [0.119, 0.803, 16.153], [3.184, 6.258, 16.421], [10.062, 8.13, 16.277], [0.811, 4.527, 17.735], [3.337, 3.649, 11.996], [5.181, 7.408, 12.893], [1.968, 9.689, 18.223], [6.68, 5.341, 15.067], [0.561, 6.286, 15.561], [8.877, 10.001, 16.385], [5.438, 9.681, 16.056], [5.794, 3.021, 16.872], [3.51, 7.796, 14.31], [9.55, 6.801, 11.936], [2.289, 6.172, 14.643], [7.095, 1.381, 16.634], [1.49, 3.871, 12.547], [6.142, 5.01, 17.004]]}, "structure_after_r2SCAN": {"cell_angstrom": [10.5, 10.5, 29.0], "elements": "Si O O O O Si O Si O O O O O O O O Si O O O O Si Si O Si Si Si Si O O O O O O O O O Si O O O Si Si O O O Si O Si Si Si Si O O Si O O O O O O O Si Si O O Si Si O Si O O Hf O O O Hf O O Hf O Hf Hf Hf O O O Hf Hf Hf O O O O O O O O O O O Hf O Hf Hf O O O Hf Hf O Hf O Hf O O O O O Hf Hf O O O O O Hf O O O O Hf Hf O Hf O O O O O O O Hf Hf O O Sc O Gd O O Gd Sc Sc O O O Sc O O Sc O Sc O", "tags": "11111001100110100000000001110111011111111100100110011011011010110000000121211111112121121212121212212222112111111121222221222111221221112222122211111111111111111111", "positions_angstrom": [[2.568, 9.658, 10.929], [5.694, 3.728, 10.884], [9.103, 9.334, 12.867], [2.688, 8.051, 10.929], [3.981, 10.32, 10.47], [8.188, 0.898, 6.86], [1.486, 5.811, 5.211], [1.494, 0.981, 12.9], [8.312, 6.048, 15.48], [5.612, 6.841, 7.207], [10.018, 4.666, 8.47], [8.171, 3.116, 9.953], [10.151, 4.017, 11.208], [2.063, 1.444, 7.831], [8.814, 8.939, 10.379], [3.98, 1.221, 5.882], [5.26, 0.381, 6.453], [0.76, 6.857, 7.526], [5.217, 0.581, 8.053], [10.128, 4.132, 5.964], [8.543, 2.496, 7.186], [6.962, 6.324, 8.006], [1.515, 7.2, 6.12], [6.756, 0.891, 6.048], [4.861, 9.972, 9.161], [2.493, 6.443, 10.97], [9.599, 2.495, 10.599], [9.102, 0.464, 12.992], [9.312, 0.175, 5.885], [0.681, 7.856, 17.781], [7.79, 4.886, 11.838], [4.079, 5.967, 10.971], [3.102, 7.544, 6.334], [1.813, 5.972, 12.348], [9.314, 2.604, 15.657], [2.149, 10.095, 12.41], [6.274, 9.448, 9.766], [2.712, 2.805, 15.054], [1.47, 10.218, 9.936], [10.407, 1.76, 9.361], [6.792, 5.469, 9.388], [7.834, 1.998, 15.293], [1.259, 4.335, 5.924], [4.125, 8.691, 8.468], [1.647, 5.813, 9.749], [7.865, 5.227, 7.14], [2.407, 1.551, 6.2], [7.08, 7.816, 12.088], [9.344, 5.159, 12.216], [0.943, 5.465, 8.347], [9.067, 4.085, 7.219], [7.758, 9.154, 9.172], [7.974, 1.002, 14.004], [0.387, 9.993, 7.75], [8.597, 8.16, 11.811], [9.92, 4.624, 13.62], [1.448, 0.438, 5.504], [9.024, 1.348, 11.636], [8.621, 4.726, 17.645], [7.754, 7.709, 8.438], [1.558, 2.433, 16.115], [8.077, 10.421, 8.205], [7.144, 4.279, 10.457], [4.56, 4.512, 11.736], [0.643, 8.482, 5.567], [5.111, 9.277, 6.128], [0.287, 9.986, 6.126], [4.492, 8.036, 7.012], [2.027, 2.975, 5.467], [0.948, 0.635, 8.751], [1.867, 4.512, 7.427], [2.229, 4.202, 14.351], [8.182, 9.773, 21.928], [5.732, 10.113, 18.802], [4.301, 9.766, 23.414], [5.436, 2.806, 18.756], [9.637, 0.991, 19.462], [1.114, 9.702, 16.034], [8.465, 7.941, 17.718], [4.426, 8.056, 15.906], [0.388, 1.109, 17.892], [4.589, 8.09, 19.255], [0.347, 1.012, 23.025], [1.906, 6.164, 17.966], [7.066, 1.024, 21.645], [8.377, 6.263, 19.778], [3.353, 9.73, 19.872], [5.598, 1.019, 23.039], [7.236, 6.244, 18.01], [2.939, 6.257, 21.934], [3.373, 8.393, 17.726], [1.492, 9.759, 23.453], [0.079, 0.695, 13.725], [4.301, 6.261, 23.416], [3.197, 6.416, 19.628], [1.493, 6.257, 23.453], [1.042, 2.0, 11.754], [6.746, 6.273, 23.467], [1.496, 2.758, 23.452], [3.046, 1.034, 17.965], [4.351, 4.517, 21.451], [0.349, 8.01, 23.03], [4.347, 1.014, 21.453], [0.348, 4.51, 23.029], [1.837, 2.72, 18.188], [2.545, 1.678, 13.881], [4.304, 2.769, 23.408], [5.915, 7.838, 17.584], [9.739, 4.706, 15.838], [9.828, 8.005, 19.356], [5.154, 5.187, 13.098], [4.417, 1.014, 19.374], [6.938, 3.301, 14.947], [9.765, 4.468, 19.331], [9.594, 1.024, 21.441], [3.188, 2.749, 19.891], [9.598, 8.018, 21.446], [4.351, 8.009, 21.456], [9.551, 9.773, 23.399], [5.598, 4.519, 23.041], [8.184, 6.273, 21.934], [3.074, 4.391, 18.003], [7.069, 8.021, 21.648], [6.747, 2.77, 23.461], [6.744, 9.771, 23.458], [8.428, 9.858, 19.728], [4.479, 4.498, 19.386], [4.166, 2.848, 15.648], [1.82, 1.009, 21.637], [9.552, 6.268, 23.407], [8.486, 2.69, 19.792], [8.182, 2.774, 21.93], [2.937, 9.76, 21.936], [0.438, 9.706, 19.564], [6.969, 9.743, 17.188], [0.433, 6.159, 19.529], [9.596, 4.521, 21.445], [1.825, 8.008, 21.644], [7.069, 4.526, 21.65], [1.821, 4.509, 21.639], [0.496, 2.864, 19.636], [9.554, 2.769, 23.401], [5.6, 8.017, 23.043], [2.937, 2.761, 21.931], [5.813, 7.155, 14.766], [5.715, 6.1, 19.378], [0.072, 0.857, 15.957], [3.132, 6.383, 16.271], [9.919, 8.195, 15.96], [0.601, 4.503, 17.545], [3.258, 3.626, 11.764], [5.079, 7.442, 12.721], [1.796, 9.772, 18.038], [6.522, 5.317, 14.856], [0.516, 6.261, 15.52], [8.85, 10.15, 16.286], [5.576, 9.701, 15.858], [5.732, 3.024, 16.75], [3.41, 7.933, 14.141], [9.53, 6.783, 11.934], [2.233, 6.264, 14.522], [7.038, 1.399, 16.608], [1.47, 3.867, 12.473], [6.004, 5.029, 16.832]]}, "run_times": ["melt and quench of 2 cells with the learned potential PET-MAD, 64 runs (164 atoms): 2,049 to 6,253 s each on 4 vCPUs (AMD EPYC, Intel Xeon).", "r²SCAN relaxation in VASP, 128 runs (164 atoms): 1,185 to 4,456 s each on 16 vCPUs (AMD EPYC, Intel Xeon).", "HSE06 single point in VASP, 4 runs (164 atoms): 1,251 to 1,996 s each on 16 vCPUs (AMD EPYC, Intel Xeon)."]}